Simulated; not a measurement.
{"formula": "Li6MnFe2O6", "space_group": "C2/m", "property": "refractive index and optical absorption", "method": {"name": "r²SCAN+U by independent particles, moved to HSE06's gap, without excitons, local fields, phonons or spin–orbit coupling", "program": "dft", "known_error": "We have no test on magnets, and in our tests on 54 other crystals with direct gaps over 1.2 eV, it missed the refractive index measured below the gap by 3% on average."}, "notes": ["In a magnet one shift for all transitions is crude, and those within an ion's own shell, which colour many such crystals, are missing.", "The onsets share the error of HSE06's gap. In our tests on 44 magnetic insulators of 3d metals, HSE06 missed the measured gap, mostly an edge of absorption, by 0.7 eV on average, and was usually too wide.", "Coordinates of k are in the reciprocal axes of the conventional cell.", "The remaining notes are on the crystal's structure and ground state.", "In our tests on oxides, the gap in r²SCAN with a U missed measured ones by 0.5 eV on average, and was about as often too wide as too narrow.", "r²SCAN+U can choose the wrong magnetic order, or give one to a crystal that really has none."], "caution": "The crystal's structure or ground state is in some doubt; see the notes after the results.", "structure": {"cell": {"a": 11.507, "b": 3.257, "c": 7.594, "beta": 108.45}, "sites": [["Li", "4i", 0.0099, 0, 0.6536], ["Li", "4i", 0.3206, 0, 0.0103], ["Li", "4i", 0.3455, 0, 0.3258], ["Mn", "2a", 0, 0, 0], ["Fe", "4i", 0.3316, 0, 0.6692], ["O", "4i", 0.1454, 0, 0.536], ["O", "4i", 0.1926, 0, 0.133], ["O", "4i", 0.4806, 0, 0.2037]], "relaxed_in": "r²SCAN+U (U = 1.7 eV on Mn and 2.5 eV on Fe)", "starting_structure": "a calculated one from the Materials Project"}, "values": {"refractive_index_at_long_wavelengths": 1.87, "electronic_permittivity": 3.48, "refractive_index_at_589_nm": 1.91, "refractive_index_at_589_nm_by_polarisation": {"along b": 1.89, "at 23° from c": 1.91, "at 42° from a": 1.92}, "birefringence_at_long_wavelengths": 0.022, "birefringence_at_589_nm": 0.024, "abbe_number": 30, "onset_of_direct_absorption_at_1_per_μm_eV": 3.57, "onset_above_band_gap_eV": 0.32, "onset_of_direct_absorption_at_10_per_μm_eV": 5.35, "direct_absorption_at_589_nm_per_μm": 0, "efficiency_of_an_ideal_solar_cell_0.5_μm_thick_by_direct_absorption_percent": 0.8}, "ground_state": {"method": "r²SCAN+U", "program": "dft", "energy_above_hull_meV_per_atom": 63, "magnetic_order": "ferrimagnetic", "kind_of_order_is_decided_in_this_method": false}, "notes_on_the_results": {"notes": ["Every transition is moved up by 0.44 eV, which makes the least direct gap 3.27 eV, as in HSE06. The band gap in HSE06 is 3.24 eV, and without phonons nothing is absorbed between the two.", "The transition across r²SCAN+U's least direct gap, at a point near k = (0.03, 0.54, −0.09), is forbidden or nearly so: its Kane energy 2|p|²/m is under 0.01 eV. No transition at that point up to 3.0 eV higher has a mean Kane energy of 1 eV.", "Some polarisation reaches 1 per μm at 3.55 eV, and at 4.25 eV all of them do, a spread of 0.71 eV. The first polarisation lies at 26° from a and the last at 35° from c, 80° apart. In between, the strongest absorption falls back to 1.2 per μm, at 3.84 eV.", "Up to 10 eV, the mean ε₂, smoothed by 0.1 eV, has peaks of 0.55 at 4.4 eV, 3.7 at 7.4 eV and 3.8 at 8.4 eV.", "The remaining notes are on the crystal's structure and ground state.", "The lowest calculated mixture of competing phases rests on the fitted energy of Fe, with which that metal's compounds are usually off by 0.1 eV for each of its atoms, and seldom by over 0.3. Alloys and other metal-rich compounds of Fe are left out in r²SCAN+U, and one of them might lower the mixture.", "The magnetic order is undecided, since the lowest states are too close to rank with confidence."]}, "run_times": {"this_property": ["HSE06 single point with band energies, 2 runs (15 atoms, 60 k-points, bands at 6 k-points, spin-polarised): 31 to 69 s each on 16 vCPUs (Intel Xeon).", "PBEsol+U single point, 2 runs (15 atoms, 25 k-points, spin-polarised): 9 to 16 s each on 4 vCPUs (Intel Xeon).", "PBEsol+U search for the lowest filling of the orbitals (15 atoms, 25 k-points, spin-polarised, light settings): 25 s on 4 vCPUs (Intel Xeon).", "r²SCAN+U single point with independent-particle optics (15 atoms, 288 k-points, 102 bands, k·p interpolation between the k-points, spin-polarised): 60 s on 16 vCPUs (Intel Xeon).", "r²SCAN+U single point with independent-particle optics (15 atoms, 288 k-points, 1 k-point for the optics, 37 empty bands, spin-polarised): 52 s on 16 vCPUs (Intel Xeon).", "Together these used 60 vCPU-minutes."]}}